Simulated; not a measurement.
{"material": "amorphous SiO₂/largely crystalline HfO₂ with an oxide layer of 75% Sn and 25% Y", "family": "dipole layers between amorphous silica and largely crystalline hafnia", "design": {"dopant": "Sn", "codopant": "Y", "share": 25}, "added_cations_1e14_per_cm2": {"Sn": 5.44, "Y": 1.81}, "method": "Learned potentials made this structure. NEP89 quenched the two films, and PET-MAD relaxed them, and then, with every mass set to 25 u, melted the middle of the stack at 5000 K, held it at 3200 K for 4.5 ps, cooled it to 1400 K in 9 ps and then to 100 K, and relaxed it. r²SCAN at 500 eV (PAW, Γ point, dipole correction) then relaxed it for up to 12 steps, towards 0.12 eV/Å. Atoms tagged 0 stayed where the potentials put them, and those tagged 2 moved as one body. The undoped stacks' and crystalline oxides' values were calculated beforehand in the DFT code, with the same PAW files. A threshold shift is the vacuum step of a blank, which is the same stack with a layer of HfO₂, less this stack's.", "check_against_measurements": "This method missed its check: for six elements, differences between mean shifts were 0.32 V off, where 0.25 was allowed and predicting no change gives 0.44. That supports a large change's direction, and not its size. The other quantities are unchecked. No measured shift was compared for Sn. Measured with Y alone, in other stacks: −0.14 V for 0.1 nm of its oxide, and −0.22 V for 0.7 nm (Zheng et al., IEEE Transactions on Electron Devices, 2022).", "limits": "There is no silicon channel, gate metal or fixed charge, and the layer was put at the interface by hand. The potentials have no explicit long-range electrostatics. PET-MAD's energies favour large dipoles more than r²SCAN's do, so it probably exaggerates differences between layers. The slab's free faces can set its gap. The melt's height is fixed by an assumed volume for each oxide, which the added thickness mostly repeats.", "note": "This is one small glass. Its step scatters from glass to glass by 0.6 to 1.2 V, depending on the layer, so only the mean of many is a prediction. A state's shares are as the DFT code divides it among the atoms, and another division would give other shares.", "zero_of_the_shifts": "The blank only adds HfO₂ to HfO₂, which should shift nothing, yet its vacuum step lies 0.26 ± 0.05 V from that of the stack with no layer, for an unknown cause. So the zero of these shifts is unsure by about that much, and those from the blank were mostly more negative than the measured ones. This layer's mean shift is negative from the blank and positive from the stack with no layer, so the calculation doesn't show which way it moves a threshold.", "threshold_shift_of_all_cells_V": {"mean": -0.056, "standard_error": 0.067, "cells": 123, "mean_from_the_stack_with_no_layer": 0.187}, "r2SCAN": {"vacuum_step_hafnia_less_silica_eV": -1.311, "slab_gap_eV": 3.361, "highest_filled_state_shares": {"O": 0.95, "Si": 0.0, "Hf": 0.04, "Y": 0.0, "Sn": 0.01}, "lowest_empty_state_shares": {"O": 0.6, "Si": 0.02, "Hf": 0.04, "Y": 0.0, "Sn": 0.33}, "threshold_shift_V": -0.311, "largest_force_left_eV_per_angstrom": 0.115, "dopants": {"Sn": {"effective_coordination_number": 4.92, "oxygen_bond_angstrom": 2.016, "share_of_its_oxygens_on_Si": 0.33, "share_of_its_oxygens_on_Hf": 0.54}, "Y": {"effective_coordination_number": 5.37, "oxygen_bond_angstrom": 2.283, "share_of_its_oxygens_on_Si": 0.08, "share_of_its_oxygens_on_Hf": 0.92}}, "Si_O_Si_bridges": 43, "oxygens_on_one_Si": 10, "O_O_bonds": 0}, "structure_from_the_learned_potentials": {"cell_angstrom": [10.5, 10.5, 29.0], "elements": "O Si O Si O O O Si Si Si Si O O O O O O O Si O O O O O O O O Si Si O O O Si Si Si Si O O O O O Si O Si Si O O Si O O O Si Si Si O O Si O O O O O O O O O O Si Si O O Si O O O O Hf O Hf O Hf O O O O O O O Hf O O O O Hf O Hf Hf Hf Hf Hf O O O O O O O O Hf Hf O O O O O O O O Hf Hf O O Hf O Hf O O Hf O Hf O Hf O O Hf O Hf O Hf Hf O Hf O O Y O O O O Sn O Sn O Sn O O O Sn O O O O O Sn O Sn Y", "tags": "11100011011101111000110011011101001011001111000111100000000100000100000112211211111112122112122122112222121111211122211212222222211211212212112211111111111111111111111", "positions_angstrom": [[0.72, 5.365, 11.774], [5.533, 3.324, 14.886], [6.316, 2.825, 9.364], [8.991, 2.382, 6.247], [5.299, 9.043, 7.146], [9.316, 6.219, 5.161], [4.567, 2.217, 14.24], [8.832, 1.008, 11.589], [4.609, 7.704, 7.729], [2.003, 4.439, 11.466], [7.42, 3.677, 12.465], [1.709, 9.717, 9.345], [9.418, 9.768, 7.509], [10.421, 1.324, 11.52], [6.983, 5.446, 9.49], [1.628, 3.04, 12.329], [4.491, 4.922, 9.466], [3.86, 3.095, 8.035], [1.38, 1.75, 6.606], [6.755, 5.609, 5.154], [6.252, 2.979, 16.271], [4.61, 7.894, 9.327], [10.026, 8.776, 5.16], [5.055, 3.831, 5.895], [6.175, 4.115, 11.532], [8.33, 1.122, 10.045], [8.08, 2.36, 7.601], [3.95, 7.837, 10.815], [9.672, 5.691, 11.442], [2.356, 7.403, 10.484], [10.437, 7.407, 7.359], [7.963, 2.172, 12.345], [5.292, 5.45, 5.827], [2.692, 6.386, 6.178], [2.489, 0.595, 9.196], [8.342, 5.941, 8.787], [4.908, 6.826, 11.627], [9.488, 5.453, 9.836], [0.071, 2.704, 6.52], [8.96, 0.892, 5.543], [2.097, 4.251, 9.837], [1.471, 1.462, 11.904], [8.72, 4.679, 12.382], [1.254, 8.609, 10.415], [9.948, 10.167, 6.011], [8.339, 5.241, 7.346], [8.464, 3.611, 5.328], [7.352, 1.663, 8.868], [2.022, 0.809, 13.287], [3.75, 9.204, 11.693], [6.84, 3.93, 13.984], [4.161, 2.634, 6.513], [5.199, 0.071, 7.661], [8.218, 5.172, 5.727], [0.951, 0.298, 6.008], [2.693, 2.35, 5.841], [10.4, 7.28, 5.728], [2.547, 5.174, 7.271], [3.906, 0.121, 8.64], [10.302, 8.321, 9.784], [8.208, 7.57, 8.628], [5.4, 6.366, 7.194], [3.919, 6.022, 5.144], [6.625, 0.3, 8.369], [1.715, 1.569, 8.17], [2.478, 1.297, 10.651], [4.995, 1.237, 6.535], [9.597, 8.398, 8.359], [3.162, 4.442, 8.599], [3.12, 7.67, 7.072], [1.366, 6.71, 5.327], [5.937, 4.324, 9.914], [9.266, 2.876, 15.504], [1.768, 9.774, 23.852], [1.769, 6.276, 23.856], [5.578, 6.97, 14.673], [1.403, 2.948, 17.846], [1.767, 2.773, 23.852], [6.547, 6.327, 18.443], [2.748, 2.424, 19.227], [6.585, 9.833, 18.388], [7.743, 8.097, 18.356], [2.878, 9.804, 19.547], [8.643, 7.456, 14.469], [2.861, 7.238, 13.647], [4.174, 4.526, 21.842], [2.386, 7.175, 16.736], [9.423, 4.531, 21.841], [2.919, 8.024, 23.428], [5.275, 6.446, 20.147], [7.77, 0.996, 17.736], [9.427, 8.023, 21.843], [0.957, 9.163, 11.921], [2.916, 1.024, 23.425], [6.694, 1.026, 22.039], [9.216, 1.154, 16.378], [0.333, 9.774, 22.322], [5.584, 6.275, 22.327], [3.893, 8.125, 19.746], [9.302, 8.178, 19.746], [9.42, 1.03, 21.84], [1.448, 4.526, 22.038], [9.46, 9.778, 23.79], [9.458, 2.778, 23.792], [0.032, 6.319, 20.127], [9.461, 6.275, 23.798], [3.708, 9.608, 14.995], [8.058, 10.009, 19.805], [6.368, 2.64, 18.275], [9.348, 4.474, 19.767], [6.698, 4.527, 22.036], [10.496, 9.816, 20.208], [10.46, 1.334, 17.928], [0.061, 2.759, 20.233], [4.17, 1.025, 21.842], [7.02, 6.275, 23.855], [4.21, 9.776, 23.8], [7.645, 6.096, 16.708], [1.152, 6.31, 18.132], [8.165, 1.026, 23.424], [1.627, 4.79, 14.569], [4.21, 6.273, 23.796], [8.17, 8.025, 23.426], [1.453, 8.025, 22.036], [2.916, 4.523, 23.426], [7.017, 2.777, 23.853], [6.7, 8.024, 22.038], [5.58, 2.777, 22.326], [7.019, 9.774, 23.853], [9.406, 1.045, 19.703], [9.322, 7.165, 11.874], [5.581, 9.774, 22.327], [5.626, 4.544, 18.282], [5.068, 8.019, 17.958], [0.331, 2.776, 22.323], [9.33, 9.822, 15.721], [8.168, 4.526, 23.426], [1.445, 1.025, 22.036], [2.695, 3.126, 14.349], [0.333, 6.276, 22.326], [8.078, 2.897, 19.38], [8.788, 7.969, 16.415], [4.175, 8.031, 21.845], [4.207, 2.775, 23.794], [8.753, 4.951, 15.23], [5.223, 0.915, 18.143], [10.249, 7.94, 18.008], [6.713, 9.218, 16.352], [10.424, 4.481, 18.086], [2.58, 9.317, 13.364], [3.352, 4.69, 12.298], [1.505, 6.703, 15.049], [8.642, 10.128, 12.406], [4.968, 8.404, 15.85], [0.824, 8.54, 14.347], [10.311, 6.325, 16.086], [4.376, 4.539, 14.809], [4.424, 6.038, 13.361], [2.024, 2.432, 16.054], [2.412, 4.661, 17.928], [2.614, 6.655, 19.524], [5.275, 2.621, 20.122], [7.993, 5.955, 19.702], [3.968, 0.937, 19.761], [5.418, 9.713, 20.162], [9.65, 8.604, 13.174], [3.838, 4.582, 19.595]]}, "structure_after_r2SCAN": {"cell_angstrom": [10.5, 10.5, 29.0], "elements": "O Si O Si O O O Si Si Si Si O O O O O O O Si O O O O O O O O Si Si O O O Si Si Si Si O O O O O Si O Si Si O O Si O O O Si Si Si O O Si O O O O O O O O O O Si Si O O Si O O O O Hf O Hf O Hf O O O O O O O Hf O O O O Hf O Hf Hf Hf Hf Hf O O O O O O O O Hf Hf O O O O O O O O Hf Hf O O Hf O Hf O O Hf O Hf O Hf O O Hf O Hf O Hf Hf O Hf O O Y O O O O Sn O Sn O Sn O O O Sn O O O O O Sn O Sn Y", "tags": "11100011011101111000110011011101001011001111000111100000000100000100000112211211111112122112122122112222121111211122211212222222211211212212112211111111111111111111111", "positions_angstrom": [[0.694, 5.454, 11.75], [5.452, 3.501, 14.793], [6.264, 2.849, 9.292], [8.991, 2.382, 6.247], [5.299, 9.043, 7.146], [9.316, 6.219, 5.161], [4.492, 2.399, 14.137], [8.788, 1.128, 11.572], [4.609, 7.704, 7.729], [1.981, 4.543, 11.433], [7.375, 3.775, 12.431], [1.704, 9.714, 9.279], [9.418, 9.768, 7.509], [10.367, 1.468, 11.502], [6.981, 5.454, 9.482], [1.619, 3.14, 12.274], [4.477, 4.958, 9.444], [3.86, 3.095, 8.035], [1.38, 1.75, 6.606], [6.755, 5.609, 5.154], [6.198, 3.169, 16.156], [4.614, 7.915, 9.317], [10.026, 8.776, 5.16], [5.055, 3.831, 5.895], [6.129, 4.127, 11.477], [8.293, 1.227, 10.04], [8.08, 2.36, 7.601], [3.956, 7.915, 10.799], [9.65, 5.763, 11.409], [2.368, 7.441, 10.491], [10.437, 7.407, 7.359], [7.922, 2.268, 12.362], [5.292, 5.45, 5.827], [2.692, 6.386, 6.178], [2.486, 0.595, 9.187], [8.342, 5.941, 8.787], [4.936, 6.931, 11.621], [9.497, 5.46, 9.815], [0.071, 2.704, 6.52], [8.96, 0.892, 5.543], [2.081, 4.288, 9.819], [1.421, 1.564, 11.864], [8.672, 4.777, 12.34], [1.261, 8.635, 10.374], [9.948, 10.167, 6.011], [8.339, 5.241, 7.346], [8.464, 3.611, 5.328], [7.316, 1.688, 8.846], [1.935, 0.911, 13.25], [3.727, 9.302, 11.628], [6.744, 4.129, 13.903], [4.161, 2.634, 6.513], [5.199, 0.071, 7.661], [8.218, 5.172, 5.727], [0.951, 0.298, 6.008], [2.693, 2.35, 5.841], [10.4, 7.28, 5.728], [2.547, 5.174, 7.271], [3.906, 0.121, 8.64], [10.315, 8.307, 9.768], [8.208, 7.57, 8.628], [5.4, 6.366, 7.194], [3.919, 6.022, 5.144], [6.625, 0.3, 8.369], [1.715, 1.569, 8.17], [2.429, 1.312, 10.633], [4.995, 1.237, 6.535], [9.597, 8.398, 8.359], [3.162, 4.442, 8.599], [3.12, 7.67, 7.072], [1.366, 6.71, 5.327], [5.917, 4.339, 9.869], [9.185, 3.093, 15.3], [1.661, 10.075, 23.669], [1.662, 6.577, 23.673], [5.498, 7.137, 14.654], [1.268, 3.2, 17.758], [1.659, 3.074, 23.669], [6.447, 6.612, 18.274], [2.652, 2.705, 19.102], [6.496, 10.119, 18.22], [7.657, 8.38, 18.194], [2.786, 10.087, 19.363], [8.532, 7.631, 14.348], [2.817, 7.381, 13.563], [4.066, 4.827, 21.66], [2.321, 7.403, 16.614], [9.315, 4.833, 21.658], [2.812, 8.326, 23.245], [5.177, 6.742, 19.97], [7.673, 1.266, 17.59], [9.319, 8.325, 21.66], [0.929, 9.267, 11.838], [2.808, 1.325, 23.242], [6.586, 1.328, 21.856], [9.09, 1.393, 16.201], [0.226, 10.075, 22.14], [5.476, 6.577, 22.144], [3.79, 8.401, 19.572], [9.212, 8.477, 19.57], [9.312, 1.332, 21.657], [1.341, 4.827, 21.855], [9.352, 10.079, 23.608], [9.35, 3.08, 23.609], [-0.066, 6.602, 19.948], [9.354, 6.577, 23.615], [3.636, 9.816, 14.874], [7.958, 10.291, 19.64], [6.278, 2.92, 18.157], [9.236, 4.767, 19.596], [6.59, 4.828, 21.854], [10.4, 10.115, 20.02], [10.329, 1.604, 17.743], [-0.019, 3.051, 20.026], [4.062, 1.326, 21.659], [6.913, 6.576, 23.672], [4.103, 10.078, 23.617], [7.585, 6.349, 16.584], [1.049, 6.567, 17.995], [8.057, 1.327, 23.241], [1.537, 4.952, 14.481], [4.103, 6.574, 23.613], [8.062, 8.326, 23.244], [1.346, 8.326, 21.853], [2.808, 4.824, 23.243], [6.91, 3.079, 23.67], [6.593, 8.325, 21.855], [5.472, 3.078, 22.143], [6.912, 10.076, 23.67], [9.302, 1.326, 19.524], [9.301, 7.239, 11.829], [5.474, 10.076, 22.144], [5.541, 4.821, 18.112], [4.982, 8.297, 17.795], [0.223, 3.077, 22.14], [9.242, 10.062, 15.539], [8.06, 4.827, 23.243], [1.337, 1.326, 21.853], [2.618, 3.295, 14.291], [0.225, 6.578, 22.144], [7.982, 3.182, 19.236], [8.716, 8.218, 16.277], [4.068, 8.332, 21.662], [4.1, 3.076, 23.612], [8.689, 5.191, 15.122], [5.122, 1.2, 17.987], [10.17, 8.226, 17.845], [6.636, 9.502, 16.19], [10.287, 4.755, 17.902], [2.52, 9.446, 13.272], [3.315, 4.824, 12.27], [1.448, 6.864, 14.949], [8.595, 10.225, 12.329], [4.913, 8.649, 15.718], [0.76, 8.683, 14.256], [10.239, 6.568, 15.962], [4.29, 4.709, 14.788], [4.385, 6.181, 13.336], [1.942, 2.638, 15.993], [2.282, 4.915, 17.796], [2.517, 6.932, 19.374], [5.167, 2.918, 19.958], [7.885, 6.238, 19.535], [3.865, 1.213, 19.587], [5.318, 10.0, 19.985], [9.604, 8.722, 13.082], [3.748, 4.87, 19.423]]}, "run_times": ["melt and quench of 2 cells with the learned potential PET-MAD, 64 runs (167 atoms): 2,192 to 5,399 s each on 4 vCPUs (AMD EPYC, Intel Xeon).", "r²SCAN relaxation, 127 runs (167 atoms): 117 to 1,279 s each on 16 vCPUs (AMD EPYC, Intel Xeon).", "HSE06 single point, 4 runs (167 atoms): 496 to 995 s each on 16 vCPUs (AMD EPYC, Intel Xeon)."]}